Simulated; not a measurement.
{"subject": "Segregation of Cl in place of Al to the coincidence interface of NiAl(110) with N-terminated wurtzite AlN(000-1)", "series": ["Guests in place of Al at the coincidence interface of NiAl(110) with N-terminated wurtzite AlN(000-1), in which the guest changes", "Cl in place of Al at the interfaces of NiAl (CsCl type), in which the other material or the faces that meet changes"], "method": "Plane-wave PAW r²SCAN, at a cutoff of 510 eV, with no spin–orbit coupling, zero-point energy or entropy. The periodic cell has 196 sites and one guest for every 0.93 nm² of the interface, 8.1 Å from its images. Its size is fixed, and its second interface, whose atoms are held, is 14.2 Å away across the NiAl. The learned potential PET-MAD proposed forms at the interface from 71 starts. r²SCAN relaxed 6 of those forms, mostly the likeliest to be lowest. The perfect crystal, in a cell of 128 sites, was searched likewise. Throughout, the perfect crystal included, the guest replaces one Al atom. It may prefer another sort of site, which isn't compared here. A guest beside a vacancy wasn't tried, and a large one may lie lower there. Nor was it tried on the sites of the AlN or inside that, where it may lie lower. Relaxations ran to 0.015 eV/Å, looser than the program's default, on 4 k-points with a Gaussian smearing of 0.25 eV. Each energy is a single point on 26 k-points, at a smearing of 0.15 eV, with a search for lower electronic states, extrapolated to no smearing. In those the program solves a few k-points and interpolates to the rest, which isn't its default, and the search's trials take a coarser mesh. The other cells' meshes are about as dense. The other methods are such single points on r²SCAN's lowest structures, scaled to their own volume of NiAl: PBEsol (480 eV, lengths × 0.9993) and RPBE (480 eV, lengths × 1.0186). Neighbours are an element's atoms up to 1.25 times as far as its nearest. A Bader charge is left out where the program warned that the basins are ill-defined. A segregation energy is a form's energy less that of the guest's lowest form in the perfect crystal, so a negative one means that the interface binds it. Whether the guest would dissolve or precipitate isn't tested.", "known_errors": "In our tests on 6 cases at interfaces, twice the area moved the lowest segregation energy by 0.04 eV on average (8% of the mean size, and at most 0.11 eV), and the change in the work of separation by 0.07 eV on average (8% of the mean size, and at most 0.18 eV). Harder searches on other potentials found a form over 0.05 eV lower, in the bulk or at the interface, in none of 20 random cases, and on the faces in 4 of 20. None of those tests had a compound wire or SiO2. ", "lab_check": "Too few measurements could be compared to pass or fail our segregation energies at interfaces. Against the only one, a loosely measured enthalpy at Al's interface with Al₂O₃, r²SCAN bound the guest too weakly, by 57% of the measured size.", "clean_interface": {"method": "r²SCAN", "surface_cells_of_wire_and_partner": [8, 11], "angle_between_their_shortest_lattice_vectors_deg": 12.4, "wire_strain_percent": 0, "partner_principal_strains_percent": [3.7, -2.7], "wire_thickness_A": 14.2, "partner_thickness_A": 10.3, "wire_atoms_in_a_full_layer": 16, "wire_atoms_added_at_the_interface": -4, "wires_outer_layers": [{"atoms": 12, "spacing_from_the_partners_first_layer_A": 1.84}], "pairs_across_the_interface": {"Al-Al": {"shortest_A": 2.65, "within_2.9_A": {"pairs_per_nm2": 6.5, "mean_A": 2.77}}, "Al-N": {"shortest_A": 1.88, "within_2.3_A": {"pairs_per_nm2": 7.5, "mean_A": 1.94}}, "Ni-Al": {"shortest_A": 2.72, "within_2.94_A": {"pairs_per_nm2": 5.4, "mean_A": 2.83}}, "Ni-N": {"shortest_A": 1.98, "within_2.34_A": {"pairs_per_nm2": 5.4, "mean_A": 2.03}}}, "work_of_separation_J_m2": 3.96, "parted_face": "The faces keep the interface's own arrangement or number of atoms, so they aren't both perfect.", "work_of_adhesion_against_a_perfect_face_J_m2": 3.44, "work_of_parting_one_layer_within_the_wire_J_m2": 3.42, "found_by": "learned potentials' searches over translations and the number of the wire's formula units, with the lowest forms relaxed in r²SCAN. The orientation and termination were chosen, and the interface was kept sharp.", "antisites": "The clean interface already has Ni on a site of the crystal's Al (2.8 Å from the plane). Sites here are named by their atoms in the clean cell. So a guest or vacancy in such an atom's place is really on the other sublattice, and its binding includes that antisite's removal, while the other element in its place restores the crystal's order."}, "in_the_perfect_crystal": [{"form": "in place of Al", "r²SCAN": {"site_without_the_guest": {"neighbours": "8 Ni at a mean 2.48 Å and 6 Al at a mean 2.86 Å", "Voronoi_volume_A3": 11.7}, "guest_off_that_site_A": 0.5, "guest_to_neighbours_A": {"Ni": [2.34, 2.34, 2.34, 2.34, 2.87, 2.88, 2.88, 2.88], "Al": [2.5, 2.96, 2.96, 2.96, 2.96]}, "guest_Voronoi_volume_A3": 12.7, "largest_move_of_the_host_A": 0.13, "guest_Bader_charge_e": -0.74}}], "at_the_interface": [{"form": "off its site, 1.6 Å from the plane, with one Al site left empty 1.7 Å away", "such_places_per_nm2": 1.08, "r²SCAN": {"site_without_the_guest": {"neighbours": "6 Ni at a mean 2.43 Å and 5 Al at a mean 2.79 Å", "Voronoi_volume_A3": 14.2}, "guest_off_that_site_A": 1.69, "guest_to_neighbours_A": {"Ni": [2.23, 2.23], "Al": [2.34, 2.73, 2.78], "N": [2.96, 3.04, 3.05]}, "guest_Voronoi_volume_A3": 16.6, "largest_move_of_the_host_A": 0.34, "guest_Bader_charge_e": -0.82, "segregation_energy_eV": -3.31}}, {"form": "in place of Al, 0.9 Å from the plane", "such_places_per_nm2": 1.08, "r²SCAN": {"site_without_the_guest": {"neighbours": "1 N at a mean 1.90 Å and 3 Ni at a mean 2.41 Å", "Voronoi_volume_A3": 14.9}, "guest_off_that_site_A": 0.41, "guest_to_neighbours_A": {"Al": [2.24], "Ni": [2.32, 2.37], "N": [2.68, 3.27]}, "guest_Voronoi_volume_A3": 18.3, "largest_move_of_the_host_A": 0.56, "guest_Bader_charge_e": -0.78, "segregation_energy_eV": -2.76}}, {"form": "in place of Al, 1.4 Å from the plane (the tightest site)", "such_places_per_nm2": 1.08, "r²SCAN": {"site_without_the_guest": {"neighbours": "2 N at a mean 2.22 Å, 6 Ni at a mean 2.49 Å and 5 Al at a mean 2.96 Å", "Voronoi_volume_A3": 11.7}, "guest_off_that_site_A": 0.7, "guest_to_neighbours_A": {"Ni": [2.21, 2.3, 2.31, 2.31], "Al": [2.52, 2.59, 3.09], "N": [2.87, 2.94, 3.53]}, "guest_Voronoi_volume_A3": 13.1, "largest_move_of_the_host_A": 0.47, "guest_Bader_charge_e": -0.78, "segregation_energy_eV": -2.47}}, {"form": "off its site, 1.1 Å from the plane, with one Al site left empty 1.7 Å away", "such_places_per_nm2": 1.08, "r²SCAN": {"site_without_the_guest": {"neighbours": "1 N at a mean 1.91 Å and 5 Ni at a mean 2.61 Å", "Voronoi_volume_A3": 14.9}, "guest_off_that_site_A": 1.72, "guest_to_neighbours_A": {"Ni": [2.21], "Al": [2.36, 2.69, 2.95], "N": [2.72, 3.04, 3.23]}, "guest_Voronoi_volume_A3": 18.9, "largest_move_of_the_host_A": 0.59, "guest_Bader_charge_e": -0.82, "segregation_energy_eV": -2.44}}, {"form": "in place of Al, 1.0 Å from the plane (the roomiest site)", "such_places_per_nm2": 1.08, "r²SCAN": {"site_without_the_guest": {"neighbours": "1 N at a mean 1.94 Å and 4 Ni at a mean 2.50 Å", "Voronoi_volume_A3": 15.8}, "guest_off_that_site_A": 0.48, "guest_to_neighbours_A": {"Ni": [2.2, 2.3, 2.34, 2.4], "N": [2.84, 3.05, 3.43], "Al": [2.87, 2.97, 3.28, 3.37, 3.43, 3.49, 3.56]}, "guest_Voronoi_volume_A3": 17.0, "largest_move_of_the_host_A": 0.47, "guest_Bader_charge_e": -0.58, "segregation_energy_eV": -2.39}}, {"form": "off its site, 1.6 Å from the plane, with one Al site left empty 1.8 Å away", "such_places_per_nm2": 1.08, "r²SCAN": {"site_without_the_guest": {"neighbours": "8 Ni at a mean 2.48 Å and 6 Al at a mean 3.12 Å", "Voronoi_volume_A3": 13.3}, "guest_off_that_site_A": 1.81, "guest_to_neighbours_A": {"Ni": [2.22, 2.26, 2.27], "Al": [2.65, 2.74, 2.93, 3.18, 3.22], "N": [2.94, 3.13, 3.2]}, "guest_Voronoi_volume_A3": 16.7, "largest_move_of_the_host_A": 0.29, "segregation_energy_eV": -2.2}}], "lowest_form": {"segregation_energy_eV": {"r²SCAN": -3.31, "PBEsol": -2.96, "RPBE": -2.9}, "agreement": "The methods agree on the sign. In r²SCAN, PBEsol and RPBE the interface binds the guest. They span 0.41 eV, or 12% of the largest."}, "cohesion": {"method": "The cell is parted between its two materials by 13 Å of vacuum, with a dipole correction, and relaxed. The change in the work of separation is the guest's energy on the faces less that in its lowest form at the interface (Rice and Wang's measure), so a positive one strengthens it and a negative one embrittles it. This is ideal brittle parting, with no plasticity, and it matters only as far as the guest gathers there. r²SCAN relaxed 4 of the potential's forms on the faces. The two materials stay joined at the cell's second interface.", "lab_check": "This sort missed its lab check, of the sign of a guest's effect on adhesion. With the guest in the lowest form that counted on either face, r²SCAN (in some cases r²SCAN+rVV10) had the right sign in 12 of 13 cases where it lowers a measured adhesion, and in 6 of 11 where it raises one (3 of 11 before we found values on oxides' faces unsound, and stopped counting them). With the guest kept on the wire's face those were 9 of 13 and 9 of 11. Most of the measurements are loose, and a bare face can be far more reactive than a real one.", "doubts": ["Some of these results are doubtful; see the notes after them."], "with_the_guest_on_the_face_of_the_wire": {"form": "1.7 Å beyond the outermost plane of the face of NiAl, with one Al site left empty 2.6 Å away", "r²SCAN": {"site_without_the_guest": {"neighbours": "3 Ni at a mean 2.44 Å and 4 Al at a mean 2.86 Å"}, "guest_off_that_site_A": 2.58, "guest_to_neighbours_A": {"Al": [2.12]}, "largest_move_of_the_host_A": 0.2, "guest_Bader_charge_e": -0.84, "change_in_work_function_eV": 0.29, "segregation_energy_eV": -5.98}, "change_in_work_of_separation_eV_per_guest": {"r²SCAN": -2.68, "PBEsol": -2.29, "RPBE": -2.8}, "at_this_coverage": {"r²SCAN": {"J_m2": -0.46, "percent_of_the_clean_work": -11.7}}, "agreement": "The methods agree on the sign. In r²SCAN, PBEsol and RPBE it lowers the work of this parting, which may not be the easiest. They span 0.51 eV, or 18% of the largest."}, "with_the_guest_on_the_face_of_the_other_material": "No form there counted, so there's no value, though that parting may be the easier one.", "notes_on_the_results": {"doubts": ["In r²SCAN, PBEsol and RPBE, on the faces, the cell without the guest is magnetic, and the guest can change its moments.", "The clean NiAl parts more easily within itself, so this isn't where the joint would break, and its own atoms may also gain by staying on the other face."]}}, "structure": {"about": "The lowest form at the interface, relaxed in r²SCAN, in Å, from the guest outwards. The interface is normal to z.", "cell": [[0.0, 8.099, 0.0], [-11.454, 0.0, 0.0], [0.233, -0.344, 24.457]], "atoms": "Cl 0.00 0.00 0.00; Ni -1.37 0.86 -1.54; Ni 1.32 1.04 -1.47; Al -0.11 -2.29 0.47; Al 2.41 1.09 0.66; Al -2.44 1.18 0.59; N -0.32 -1.79 2.34; N -1.53 1.21 2.33; N 1.81 0.51 2.39; Al 2.79 -1.08 -1.35; Al -0.20 3.01 -1.30; Al -2.80 -1.14 -1.35; Al 0.30 1.65 2.91; Al -1.75 -0.58 2.95; Al 1.41 -1.26 2.97; Ni 1.32 -3.05 -1.33; Al -0.02 0.93 -3.48; Ni -1.44 -3.07 -1.33; Ni 1.16 3.44 0.59; Ni 1.40 -1.08 -3.34; Ni -1.46 -1.09 -3.37; Al 2.80 -2.93 0.66; Ni -2.74 2.85 -1.23; Ni -4.05 -0.97 0.61; N 0.69 3.40 2.49; Al 2.72 3.04 -1.30; Ni 4.11 0.95 -1.21; N -3.50 -1.01 2.51; Ni 4.34 -1.05 0.51; Ni -4.23 0.87 -1.25; Al 2.84 0.95 -3.35; N 2.77 -2.49 2.51; Al -2.89 0.97 -3.34; Al -0.04 -3.06 -3.34; Al -2.65 -3.71 0.60; Ni 1.37 2.99 -3.32; Al -0.67 -3.52 3.04; Ni -1.46 2.97 -3.36; Al 3.51 0.95 3.13; Al -2.82 2.44 3.05; Ni 4.10 2.90 0.62; N 0.33 1.62 4.86; Ni -4.39 2.66 0.60; N -1.72 -0.58 4.88; N -2.45 -3.89 2.48; N 1.38 -1.29 4.89; Al 2.84 -3.09 -3.30; N 3.83 2.69 2.59; Al -2.89 -3.14 -3.30; Ni -4.21 -3.22 -1.19; Ni 4.30 -3.10 -1.20; N 4.89 -0.20 2.42; Al 2.42 3.83 3.09; Al -0.01 -1.07 -5.38; Ni 4.31 -1.07 -3.29; Ni -4.31 -1.06 -3.35; N -4.58 1.96 2.52; Al -3.82 -2.72 3.11; Ni 1.45 0.95 -5.41; Ni -1.49 0.95 -5.41; Al 5.58 0.89 0.78; Al -4.80 0.18 3.12; Al 1.71 0.46 5.51; Al -1.40 1.17 5.49; Al -0.36 -1.75 5.50; Al 4.52 -1.98 3.06; Al -5.64 -1.11 -1.30; N -0.69 -3.51 4.94; Ni -4.29 2.96 -3.23; Ni 4.26 2.98 -3.27; Al -0.04 2.98 -5.37; Al 2.85 -1.07 -5.34; N -2.78 2.38 4.95; N 3.48 0.90 5.00; Al -2.89 -1.06 -5.36; Ni -1.47 -3.08 -5.35; Ni 1.42 -3.11 -5.34; Al 0.67 3.38 5.50; Al 5.68 2.92 -1.28; Al -5.65 -3.16 0.73; Al -3.46 -1.01 5.54; Al 2.75 -2.48 5.51; Al -5.76 0.95 -3.26; Al 2.85 2.98 -5.33; N 2.42 3.85 4.98; Al -2.90 2.99 -5.36; N -3.81 -2.77 5.00; N -5.57 -3.18 2.61; Ni 4.29 0.97 -5.35; Ni -4.33 0.96 -5.35; N -4.86 0.17 4.99; N 4.51 -2.01 4.97; Al 5.54 3.16 3.11; Al -2.43 -3.96 5.54; Al 3.80 2.67 5.56; Al -5.73 -3.11 -3.26; Al 4.86 -0.27 5.58; Al -4.52 1.94 5.55; Al -0.01 0.97 -7.39; Ni 4.29 -3.10 -5.32; Ni -4.33 -3.07 -5.33; Ni -1.44 -1.06 -7.39; N -0.37 -1.74 7.41; N 1.71 0.48 7.41; N -1.40 1.19 7.40; Ni 1.43 -1.05 -7.42; Al -5.76 -1.07 -5.35; Al -0.02 -3.08 -7.35; Al 2.85 0.97 -7.38; Al -2.89 0.97 -7.39; Ni 1.42 3.00 -7.36; N 5.56 3.12 5.01; Ni -1.45 2.99 -7.41; Al 0.33 1.65 7.99; N 0.67 3.41 7.42; Al 1.37 -1.28 7.98; Al -1.74 -0.55 8.04; N -3.48 -0.99 7.45; N 2.75 -2.47 7.42; Al -5.73 2.99 -5.30; Al 2.85 -3.08 -7.35; Al -5.56 -3.21 5.55; Al -2.89 -3.09 -7.36; Ni 4.26 -1.05 -7.41; Ni -4.33 -1.06 -7.39; N -2.43 -3.95 7.44; Al -0.68 -3.50 8.02; N 3.79 2.69 7.45; Al -2.78 2.38 7.99; Al 3.46 0.93 8.03; N 4.85 -0.25 7.47; N -4.53 1.94 7.44; Ni 4.28 2.99 -7.35; Ni -4.32 2.99 -7.39; Al 2.41 3.87 8.02; Al -3.81 -2.75 8.01; Al 4.49 -2.01 7.99; Al -5.75 0.97 -7.37; Al -4.86 0.19 8.06; Al 0.02 -1.05 -9.45; Ni -1.43 0.95 -9.40; Ni 1.42 1.00 -9.40; Al -5.75 -3.08 -7.36; N -5.57 -3.20 7.45; Al -2.87 -1.05 -9.41; Al -0.03 2.99 -9.44; Ni 1.41 -3.09 -9.34; Ni -1.42 -3.07 -9.35; Al 2.84 -1.03 -9.49; N 0.35 1.61 9.89; N 1.36 -1.31 9.87; N -1.74 -0.57 9.95; Al 5.54 3.13 8.02; Al 2.83 3.01 -9.40; Al -2.87 2.99 -9.45; Ni 4.26 1.00 -9.37; Ni -4.33 0.97 -9.37; N -2.79 2.35 9.87; N -0.67 -3.53 9.94; N 3.46 0.90 9.95; Al 1.71 0.42 10.48; Al -1.40 1.21 10.52; Ni 4.25 -3.06 -9.37; Al -0.36 -1.76 10.59; Ni -4.30 -3.07 -9.37; N 2.42 3.85 9.94; N -3.79 -2.80 9.92; N 4.49 -2.05 9.88; N -4.86 0.17 9.97; Al -5.77 -1.04 -9.44; Al 2.74 -2.46 10.49; Al 0.69 3.34 10.58; Al -3.47 -1.05 10.62; Al -5.75 3.01 -9.41; Al -0.01 0.98 -11.42; Al -2.42 -4.03 10.49; Ni -1.39 -1.07 -11.43; Al 3.79 2.66 10.61; Al 4.84 -0.32 10.54; Al -4.53 1.95 10.57; N 5.53 3.11 9.91; Al -0.01 -3.07 -11.39; Al -2.90 0.97 -11.39; Ni 1.45 -1.02 -11.68; Al 2.87 1.01 -11.45; Ni 1.38 3.02 -11.46; Ni -1.46 2.97 -11.60; Al -2.87 -3.06 -11.34; Al 2.83 -3.07 -11.37; Ni -4.28 -1.03 -11.39; Al -5.57 -3.22 10.41; Ni 4.29 -1.02 -11.57; Ni 4.22 3.03 -11.41; Ni -4.33 3.00 -11.48; Al -5.74 1.00 -11.41; Al -5.74 -3.06 -11.33"}, "run_times": ["relaxations with the learned potential PET-MAD, which propose the guest's sites, 3 runs (128 to 196 atoms): 70 to 487 s each on 16 vCPUs (AMD EPYC, Intel Xeon).", "r²SCAN relaxation, 15 runs (128 to 196 atoms): 128 to 1,018 s each on 8 vCPUs (AMD EPYC, AMD EPYC 9755, Intel Xeon).", "r²SCAN single point, with a search for lower electronic states, in the DFT code (128 atoms): 36 s on one H200.", "r²SCAN single point, with a search for lower electronic states, in the DFT code, 7 runs (128 to 196 atoms): 444 to 2,666 s each on 16 vCPUs (AMD EPYC, Intel Xeon).", "PBEsol stresses of the perfect crystal, for its lattice, in the DFT code (2 atoms): 5 s on 16 vCPUs (AMD EPYC).", "PBEsol single point, with a search for lower electronic states, in the DFT code, 2 runs (128 to 196 atoms): 106 to 397 s each on 16 vCPUs (AMD EPYC).", "PBEsol single point, with a search for lower electronic states, in the DFT code (128 atoms): 19 s on one H200.", "RPBE stresses of the perfect crystal, for its lattice, in the DFT code (2 atoms): 7 s on 16 vCPUs (AMD EPYC).", "RPBE single point, with a search for lower electronic states, in the DFT code, 2 runs (128 to 196 atoms): 83 to 475 s each on 16 vCPUs (AMD EPYC).", "RPBE single point, with a search for lower electronic states, in the DFT code, 5 runs (128 to 196 atoms): 23 to 104 s each on one H100.", "r²SCAN single point, with a search for lower electronic states, in the DFT code, 4 runs (196 atoms): 52 to 179 s each on one H100.", "PBEsol single point, with a search for lower electronic states, in the DFT code, 4 runs (196 atoms): 24 to 102 s each on one H100.", "r²SCAN relaxation, 2 runs (196 atoms): 31 to 37 s each on one H100.", "r²SCAN relaxation, 4 runs (196 atoms): 812 to 3,217 s each on 16 vCPUs (AMD EPYC, AMD EPYC 9755, Intel Xeon)."]}